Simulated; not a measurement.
{"formula": "Bi3Mg2Nb3O14", "space_group": "R-3m", "property": "refractive index and optical absorption", "method": {"name": "r²SCAN with spin–orbit coupling, by independent particles, with the shift that would give HSE06's gap without the coupling, and without excitons, local fields or phonons", "program": "dft", "known_error": "In our tests it missed 15 measured gaps of compounds of Tl, Pb or Bi by 0.4 eV on average, mostly too low, and eight refractive indices were 4% too high."}, "notes": ["Each transition is smeared by 0.1 eV, which limits how well an onset is placed.", "The onsets share the error of HSE06's gap. In our tests on 25 oxides of early transition metals to which it gave 2 to 4 eV, HSE06 missed the measured gap, mostly an edge of absorption, by 0.4 eV on average, and was usually too wide.", "The remaining notes are on the crystal's structure and ground state.", "With spin–orbit coupling a gap in r²SCAN is usually too narrow, so it needn't be nearer the real one than the gap without."], "values": {"refractive_index_at_long_wavelengths": 2.46, "electronic_permittivity": 6.05, "refractive_index_at_589_nm": 2.61, "refractive_index_at_589_nm_by_polarisation": {"across c": 2.55, "along c": 2.74}, "birefringence_at_long_wavelengths": 0.146, "birefringence_at_589_nm": 0.198, "abbe_number": 12, "onset_of_direct_absorption_at_1_per_μm_eV": 3.17, "onset_above_band_gap_eV": 0.28, "onset_of_direct_absorption_at_10_per_μm_eV": 3.5, "direct_absorption_at_589_nm_per_μm": 0, "efficiency_of_an_ideal_solar_cell_0.5_μm_thick_by_direct_absorption_percent": 3.1}, "structure": {"cell": {"a": 7.447, "c": 17.601}, "sites": [["Bi", "9d", 0.5, 0, 0.5], ["Mg", "3a", 0, 0, 0], ["Mg", "3b", 0, 0, 0.5], ["Nb", "9e", 0.5, 0, 0], ["O", "6c", 0, 0, 0.1109], ["O", "18h", 0.1307, 0.8693, 0.6858], ["O", "18h", 0.1444, 0.8556, 0.4434]], "relaxed_in": "r²SCAN", "starting_structure": "a calculated one from the Materials Project"}, "ground_state": {"method": "r²SCAN", "program": "dft", "energy_above_hull_meV_per_atom": 68, "magnetic_order": "none"}, "notes_on_the_results": {"notes": ["Every transition is moved up by 0.70 eV, which without the coupling would make the least direct gap 3.44 eV, as in HSE06. The coupling narrows r²SCAN's least direct gap by 0.55 eV, to 2.19 eV, which the shift makes 2.89 eV. It narrows r²SCAN's band gap by 0.55 eV, and the same change turns the 3.44 eV in HSE06 into 2.89 eV.", "Some polarisation reaches 1 per μm at 3.11 eV, and at 3.26 eV all of them do, a spread of 0.15 eV. By axis, it is first reached at 3.26 eV across c and 3.11 eV along c.", "Up to 10 eV, the mean ε₂, smoothed by 0.1 eV, has peaks of 6.4 at 4.1 eV and 9.2 at 5.4 eV.", "Sunlight (AM1.5G) offers 2.5 mA/cm² above the band gap of 2.89 eV, of which a film 500 nm thick on a mirror, with no reflection at its front, absorbs 1.3. With only the radiative loss of a perfect absorber with that gap, a film's efficiency would be 3.1%.", "Without the coupling, by the same functional and shift, absorption would reach 1 per μm at 3.67 eV, which is 0.23 eV above its band gap of 3.44 eV; the index at 589 nm would be 2.52; the Abbe number would be 15.3; a film's efficiency would be 0.7%.", "The remaining notes are on the crystal's structure and ground state.", "Without spin–orbit coupling, a wide gap in r²SCAN of an oxide of Bi is typically within about 10% of the measured edge of absorption."]}, "run_times": {"this_property": ["r²SCAN single point (22 atoms, 50 k-points): 12 s on 4 vCPUs (AMD EPYC).", "HSE06 single point with band energies (22 atoms, 50 k-points, bands at 2 k-points): 38 s on 16 vCPUs (AMD EPYC).", "r²SCAN+SOC single point with band energies (22 atoms, 50 k-points, with a search for the band edges over many further k-points): 14 s on 16 vCPUs (AMD EPYC).", "r²SCAN+SOC single point with independent-particle optics (22 atoms, 50 k-points, 3,200-point k-mesh for the optics, 344 bands): 13 min on 16 vCPUs (AMD EPYC).", "r²SCAN single point with independent-particle optics (22 atoms, 50 k-points, 3,200-point k-mesh for the optics, 172 bands): 70 s on 16 vCPUs (AMD EPYC).", "r²SCAN single point with independent-particle optics (22 atoms, 4×4×4 k-mesh, 172 bands, k·p interpolation between the k-points): 92 s on 4 vCPUs (AMD EPYC).", "Together these used 4.2 vCPU-hours."]}}